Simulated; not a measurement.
{"formula": "K3TlAc2O6", "space_group": "C2/m", "property": "band gap", "method": {"name": "HSE06, without phonons or spin–orbit coupling, but for the values that name the coupling", "program": "dft", "known_error": "In our tests on 150 semiconductors to which it gave 1 to 4 eV, HSE06 missed the measured gap by 0.3 eV on average, and was up to about 1 eV too narrow in ionic ones."}, "notes": ["HSE06's band edges were sought on its k-mesh, at points where the ground state's bands lie at or near their edges, and where its own levels pointed to a narrower gap. So a place that symmetry doesn't fix is usually taken from those bands, and is only rough.", "The change that spin–orbit coupling makes to the gap is from HSE06 made self-consistent with it.", "In our tests on 16 gaps under 4 eV, HSE06 with the coupling was 0.2 eV narrower than measured on average, and it can be 1 eV narrower in an ionic crystal.", "Coordinates of k are in the reciprocal axes of the conventional cell."], "values": {"band_gap_eV": 2.81, "gap_type": "indirect", "valence_top_at": "near k = (0.45, 0, −0.55)", "conduction_bottom_at": "Γ", "least_direct_gap_eV": 2.93, "least_direct_gap_at": "Γ", "band_gap_with_spin_orbit_eV": 2.69, "gap_type_with_spin_orbit": "indirect, but nearly direct", "least_direct_gap_with_spin_orbit_eV": 2.7}, "structure": {"cell": {"a": 6.41, "b": 11.115, "c": 6.627, "beta": 108.45}, "sites": [["K", "2a", 0, 0, 0], ["K", "4g", 0, 0.344, 0], ["Tl", "2d", 0, 0.5, 0.5], ["Ac", "4h", 0, 0.1673, 0.5], ["O", "4i", 0.2473, 0, 0.6995], ["O", "8j", 0.225, 0.3416, 0.702]], "relaxed_in": "r²SCAN", "starting_structure": "a calculated one from the Alexandria database"}, "ground_state": {"method": "r²SCAN", "program": "dft", "energy_above_hull_meV_per_atom": 48, "band_gap_eV": 1.92, "band_gap_with_spin_orbit_eV": 1.78, "magnetic_order": "none"}, "run_times": {"this_property": ["HSE06 single point with band energies, 2 runs (12 atoms): 12 s (3×3×3 k-mesh, bands at 1 k-point) and 20 s (36 k-points, bands at 6 k-points) on 16 vCPUs (Intel Xeon).", "HSE06+SOC single point with band energies (12 atoms, 3×3×3 k-mesh, bands at 1 k-point): 5.9 min on 32 vCPUs (Intel Xeon).", "Together these used 3.3 vCPU-hours."]}}